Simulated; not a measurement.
{"formula": "Se", "space_group": "P3_121", "property": "point defect", "of": {"defect": "S on Se's site"}, "method": {"name": "HSE06 supercell at one k-point, with the atoms held where r²SCAN+rVV10 left them after a search in PBEsol, and corrected for its size", "program": "VASP 6.6.1, with our DFT code for the band gap and the permittivities, and pydefect 0.10.1 for the correction", "known_error": "This sort of defect wasn't checked systematically, but donors' levels deeper than 0.1 eV were 0.3 eV from measured ones on average, and anion vacancies' 0.5 eV."}, "notes": ["Charges from +2 to −2 were calculated, in a supercell of 54 atoms whose images lie 12.5 Å apart. There, at one mean-value k-point, away from Γ, VASP relaxed 15 defect structures with PBEsol, and then, with r²SCAN+rVV10, the best at each charge that the defect held. A relaxation stops, often at its first step in the second functional, once it is predicted to gain under 4 meV more in the first or 8 meV in the second, and that gain is counted. One that runs out of steps may have up to 50 meV left. The size correction (after Kumagai and Oba) uses a static permittivity of 9.9 to 15.6 by axis.", "Only the nearest neighbours are listed, so longer bonds may be left out."], "caution": "Some of these results are doubtful; see the notes after them.", "structure": {"cell": {"a": 4.299, "c": 5.036}, "sites": [["Se", "3a", 0.2282, 0, "1/3"]], "relaxed_in": "r²SCAN+rVV10", "starting_structure": "a measured one from the Crystallography Open Database"}, "values": {"host_band_gap_eV": 1.57, "stable_charges": [0], "transition_levels": []}, "ground_state": {"method": "r²SCAN+rVV10", "program": "our DFT code", "energy_above_hull_meV_per_atom": 0, "magnetic_order": "none"}, "notes_on_the_results": {"notes": ["VASP then ran HSE06 on three of the defect's structures and on the perfect cell, with the atoms held. Those are the states that were stable in r²SCAN or might become so, and the hybrid hasn't tested any other charge. The valence-band top is the perfect cell's highest level, moved by r²SCAN's step from its k-point to the true top, and the gap of 1.6 eV is HSE06's by our DFT code.", "The defect is neutral at every Fermi level, with no level found in the gap. No positive state was found to be stable in the gap. No negative state was found to be stable in the gap (though the crossing (0/−2) lies only 0.16 eV inside the conduction band).", "Counting from the valence-band top, the study from r²SCAN+rVV10's energies, in the same gap, has (0/−2) at 1.49 eV.", "At a charge of 0, it has 2 Se at 2.22 to 2.26 Å, where Se had 2 Se at 2.39 Å.", "At a charge of −2 at least one starting structure didn't settle, or rearranged the whole cell, and is left out.", "The remaining notes are on the crystal's structure and ground state.", "At its size, the gap in r²SCAN+rVV10 is typically 20 to 40% too narrow, by our tests, and can be under half the real one."]}, "run_times": {"this_property": ["Our DFT code, r²SCAN single point, 2 runs (3 atoms): 6 s (135 k-points) and 7 s (486 k-points) on 4 vCPUs (AMD EPYC).", "Our DFT code, r²SCAN single point with band energies, 6 runs (3 atoms): from 5 s (135 k-points, bands at 32 k-points) to 8 s (135 k-points, bands at 106 k-points) on 4 vCPUs (AMD EPYC), summing to 39 s.", "Our DFT code, HSE06 single point with band energies (3 atoms, 243 k-points, bands at 5 k-points): 43 s on 16 vCPUs (AMD EPYC).", "Our DFT code, r²SCAN DFPT Γ-point phonons, permittivity and Born charges with their ground state (3 atoms, 288 k-points, 12×12×12 k-mesh for the density and further k-points of its own for the field's response): 79 s on 4 vCPUs (AMD EPYC).", "pydefect, finite-size charge corrections, 17 runs: 2 to 3 s each on 4 vCPUs, summing to 44 s.", "Its runs, timed or not, include those on the perfect crystal, and the semilocal search for the defect's structures."]}}